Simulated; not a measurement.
{"formula": "Rb2C2O4", "space_group": "Pbam", "property": "surface energy and band edges", "of": {"face": "(0 2 1)", "termination": "O, with Rb at 0.34 Å beneath it as cut"}, "method": {"name": "r²SCAN on a slab, with HSE06 for the band edges that are marked so", "program": "dft", "known_error": "In our tests on ten faces, ionisation energies were on average 0.4 eV off in HSE06 and 0.8 in r²SCAN, and up to 1.1 and 1.7 too low (MgO), and seven faces' affinities 0.3 and 0.4 eV off on average, and up to 0.9 and 1.2; the surface energy is untested."}, "notes": ["The band edges are the crystal's own, and leave out the face's states in the gap.", "The cut breaks 18.9 Rb–O (2.95 to 3.01 Å) bonds per nm², for the two new faces together.", "The slab is bare and stoichiometric. A learned potential (PET-OMat) chose its cut and starting positions, from which r²SCAN relaxed it, with its middle held. A reconstruction may have been missed.", "The remaining notes are on the crystal's structure and ground state.", "The gap in r²SCAN is typically 20 to 30% too narrow, by our tests."], "caution": "Some of these results are doubtful; see the notes after them.", "values": {"surface_energy_J_per_m2": 0.24, "ionisation_energy_eV": 5.39, "electron_affinity_eV": 1.98, "ionisation_energy_hse06_eV": 6.26, "electron_affinity_hse06_eV": 1.57, "gap_at_face_eV": 3.06, "filled_surface_states_above_valence_top_eV": 0.35, "tensile_surface_stress_averaged_over_directions_N_per_m": 0.2, "outer_atoms_move_out_from_slab_middle_A": {"O": -0.33}}, "structure": {"cell": {"a": 6.307, "b": 11.304, "c": 3.601}, "sites": [["Rb", "4g", 0.0957, 0.1514, 0], ["C", "4h", 0.0682, 0.4411, 0.5], ["O", "4h", 0.0325, 0.6549, 0.5], ["O", "4h", 0.2338, 0.9524, 0.5]], "relaxed_in": "r²SCAN", "starting_structure": "a calculated one from the Materials Project", "slab": {"atoms": 96, "thickness_A": 18.2, "surface_cell": {"a": 6.31, "b": 13.4, "gamma": 90.0}}}, "ground_state": {"method": "r²SCAN", "program": "dft", "energy_above_hull_meV_per_atom": 29, "magnetic_order": "none"}, "notes_on_the_results": {"notes": ["Relaxing moves O atoms by up to 1.4 Å, so the values are of a face that has rearranged, and may no longer end as it was cut."]}, "run_times": {"this_property": ["The learned potential PET-OMat, first guess at the structure, which DFT may not use (16 atoms): 8 s on 4 vCPUs (Intel Xeon).", "The learned potential PET-OMat, screening and relaxations of candidate slabs, 3 runs (at most 128 atoms): from 40 s (1 face) to 12 min (12 faces) on 16 vCPUs (AMD EPYC), summing to 16 min.", "r²SCAN relaxation in a fixed cell, 5 runs (cell with vacuum): from 11 s (32 atoms, 15 k-points, 2 steps) to 59 s (96 atoms, 6 k-points, 5 steps) on 16 vCPUs (AMD EPYC), summing to 3.0 min.", "r²SCAN relaxation in a fixed cell (16 atoms, 15 k-points, cell with vacuum, 5 steps): 16 s on 4 vCPUs (AMD EPYC).", "r²SCAN single point, 5 runs (cell with vacuum): from 14 s (64 atoms, 4 k-points) to 43 s (96 atoms, 8 k-points) on 16 vCPUs (AMD EPYC), summing to 2.4 min.", "r²SCAN single point, 7 runs: from 9 s (16 atoms, 8 k-points, cell with vacuum) to 28 s (32 atoms, 24 k-points, cell with vacuum) on 4 vCPUs (AMD EPYC), summing to 1.8 min.", "r²SCAN single point with band energies, 3 runs (cell with vacuum): from 23 s (32 atoms, 24 k-points, bands at 26 k-points) to 73 s (96 atoms, 8 k-points, bands at 14 k-points) on 16 vCPUs (AMD EPYC), summing to 2.7 min.", "r²SCAN single point with band energies, 2 runs (16 atoms, 30 k-points, bands at 1 k-point): 7 s each on 4 vCPUs (AMD EPYC).", "HSE06 single point with band energies (16 atoms, 30 k-points, bands at 3 k-points): 16 s on 16 vCPUs (AMD EPYC).", "HSE06 single point, 3 runs (cell with vacuum): from 14 s (16 atoms, 8 k-points) to 81 s (64 atoms, 4 k-points) on 16 vCPUs (AMD EPYC), summing to 2.4 min.", "Together these used 7.4 vCPU-hours.", "These runs were for 3 cuts of its faces together."]}}